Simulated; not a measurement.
{"formula": "La4Ni2Au", "space_group": "Cc", "property": "electric field gradients and quadrupole couplings", "method": {"name": "r²SCAN", "program": "our DFT code", "known_error": "These runs use's own PAW data, which differ from the ground state's."}, "notes": ["The gradients are for atoms at rest. Vzz is the tensor's principal value of largest size. A coupling is the size of eQVzz/h, for the isotope's tabulated quadrupole moment Q (Stone, IAEA, INDC(NDS)-0833, 2021). A site's number counts its element's sites in the structure's order.", "Spin–orbit coupling is left out, which can move the gradients at and beside Au. In our tests it moved some heavy elements' by next to nothing, and Bi's in Bi₂Se₃ by over half."], "structure": {"cell": {"a": 8.672, "b": 14.734, "c": 7.208, "beta": 127.05}, "sites": [["La", "4a", 0, 0.0295, 0], ["La", "4a", 0.0209, 0.4641, 0.8259], ["La", "4a", 0.0651, 0.2745, 0.1676], ["La", "4a", 0.2062, 0.1836, 0.7869], ["Ni", "4a", 0.2653, 0.0895, 0.4403], ["Ni", "4a", 0.3424, 0.3485, 0.1089], ["Au", "4a", 0.2693, 0.3694, 0.6752]], "relaxed_in": "r²SCAN", "starting_structure": "a calculated one from the Alexandria database"}, "values": {"sites": {"La1": {"Vzz_1e21_V_per_m2": -6.28, "asymmetry": 0.37, "isotope": "139La", "quadrupole_coupling_size_MHz": 31.3, "highest_NQR_line_MHz": 6.61}, "La2": {"Vzz_1e21_V_per_m2": -7.4, "asymmetry": 0.42, "isotope": "139La", "quadrupole_coupling_size_MHz": 36.9, "highest_NQR_line_MHz": 7.75}, "La3": {"Vzz_1e21_V_per_m2": -1.44, "asymmetry": 0.76, "isotope": "139La", "quadrupole_coupling_size_MHz": 7.16, "highest_NQR_line_MHz": 1.44}, "La4": {"Vzz_1e21_V_per_m2": -7.51, "asymmetry": 0.36, "isotope": "139La", "quadrupole_coupling_size_MHz": 37.4, "highest_NQR_line_MHz": 7.91}, "Ni1": {"Vzz_1e21_V_per_m2": 4.94, "asymmetry": 0.49, "isotope": "61Ni", "quadrupole_coupling_size_MHz": 19.4, "highest_NQR_line_MHz": 10.1}, "Ni2": {"Vzz_1e21_V_per_m2": 8.72, "asymmetry": 0.47, "isotope": "61Ni", "quadrupole_coupling_size_MHz": 34.2, "highest_NQR_line_MHz": 17.7}, "Au": {"Vzz_1e21_V_per_m2": 24.4, "asymmetry": 0.6, "Vzz_axis": "at 88° to its shortest bond (to Ni)", "isotope": "197Au", "quadrupole_coupling_size_MHz": 322, "highest_NQR_line_MHz": 171}}}, "ground_state": {"method": "r²SCAN", "program": "our DFT code", "energy_above_hull_meV_per_atom": 37, "magnetic_order": "none"}, "notes_on_the_results": {"notes": ["By Löwdin's projections in our DFT code, Au's d orbitals hold 9.56 electrons, and dxy + dx²−y² − (dxz + dyz)/2 − dz² is +0.03, with z along the axis of Vzz. These counts move charge from anions to cations, so they compare only between sites with like neighbours, and to about 0.03 electron. A positive imbalance makes Vzz more positive, but uneven p orbitals, which aren't counted, often outweigh it.", "The gradient at Au is less sure than the known error says. Those of linear gold(I) were 11 to 38% too small, and those of square-planar gold(III) up to 1.9 mm/s off, most of all where the measured one is near zero.", "The gradient at Ni1 and Ni2 is less sure than the known error says. In our repeats of gradients over 0.3 × 10²¹ V/m² that passed our other checks, our DFT code's and VASP's sizes differed by over a quarter at 17 of 48 sites of Ni, against 4% of the sites of most other elements.", "At La1, La2, La3, La4, Ni1 and Ni2, a coarser mesh of k-points may change the gradient by up to a quarter, or by 0.04 × 10²¹ V/m² where it is small."]}, "run_times": {"this_property": ["Our DFT code, r²SCAN single point with electric field gradients (14 atoms, 576 k-points): 4.1 min on 16 vCPUs (Intel Xeon).", "Our DFT code, r²SCAN single point with electric field gradients on a coarser k-mesh as a check (14 atoms, 288 k-points): 6.3 min on 4 vCPUs (Intel Xeon).", "Our DFT code, r²SCAN single point (14 atoms, 288 k-points): 2.0 min on 16 vCPUs (Intel Xeon).", "Together these used 2.1 vCPU-hours."]}}